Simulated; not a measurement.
{"formula": "AlVO4", "space_group": "C2/m", "property": "point defect", "of": {"defect": "O vacancy", "site": ["O", "4i", 0.1405, 0, 0.0088]}, "method": {"name": "DD-RSH-CAM supercell at one k-point, with the atoms held where r²SCAN left them after a search in PBEsol, and corrected for its size", "program": "Our DFT code for the hybrid's energies, with VASP 6.6.1 for the search and the defect's orbitals, our DFT code for the band gap and the permittivities, and pydefect 0.10.1 for the correction", "known_error": "Seven anion vacancies' levels were 0.2 eV from measured ones on average. Those checks against measurement, and any on this hybrid's levels in the notes, took its energies from VASP, and weren't repeated with our DFT code's, which are used here."}, "notes": ["The remaining notes are on the crystal's structure and ground state.", "In our tests on thirteen oxides of pentavalent V, the gap in r²SCAN was from 13% narrower than the measured one to 30% wider, and more often wider."], "caution": "Some of these results are doubtful; see the notes after them.", "values": {"host_band_gap_eV": 5.07, "stable_charges": [2, 1, 0], "further_charges_may_be_stable": true, "transition_levels": [{"charges": "+2/+1", "above_valence_band_eV": 2.21, "below_conduction_band_eV": 2.86}, {"charges": "+1/0", "above_valence_band_eV": null, "below_conduction_band_eV": null}]}, "structure": {"cell": {"a": 11.665, "b": 3.601, "c": 6.372, "beta": 107.87}, "sites": [["Al", "4i", 0.2053, 0, 0.3179], ["V", "4i", 0.1012, 0, 0.7386], ["O", "4i", 0.0515, 0, 0.3465], ["O", "4i", 0.1405, 0, 0.0088], ["O", "4i", 0.2616, 0, 0.6476], ["O", "4i", 0.3667, 0, 0.3027]], "relaxed_in": "r²SCAN", "starting_structure": "a calculated one from the Alexandria database"}, "ground_state": {"method": "r²SCAN", "program": "our DFT code", "energy_above_hull_meV_per_atom": 11, "magnetic_order": "none"}, "notes_on_the_results": {"notes": ["Charges from +2 to 0 were calculated, in a supercell of 96 atoms whose images lie 9.6 Å apart. There, at one mean-value k-point, away from Γ, VASP relaxed eight defect structures with PBEsol, and then, with r²SCAN, the best at each charge that the defect held. A relaxation stops, often at its first step in the second functional, once it is predicted to gain under 4 meV more in the first or 8 meV in the second, and that gain is counted. One that runs out of steps may have up to 50 meV left. The size correction (after Kumagai and Oba) uses a static permittivity of 11 to 32 by axis. Of three sites it is on the one that is lowest at a charge of +2, by 0.67 and 0.89 eV in PBEsol. Its other charges were started only there, and on another site its levels may differ. Of the four sites that O has, only three were calculated.", "VASP then ran DD-RSH-CAM on three of the defect's structures and on the perfect cell, with the atoms held. Those are the states that were stable in r²SCAN or might become so, and the hybrid hasn't tested any other charge. The valence-band top is the perfect cell's highest level, moved by r²SCAN's step from its k-point to the true top, and the gap of 5.1 eV is DD-RSH-CAM's by our DFT code. DD-RSH-CAM's share of exact exchange falls from 100% at short range to 21% at long range, which is the inverse of the crystal's electronic permittivity, and is half way between at 0.3 Å. Where a band edge is made of d levels whose shell isn't full, DD-RSH-CAM's gap can be far too wide: by 1 to 3 eV in the monoxides from MnO to NiO (Liu et al., 2020, J. Phys.: Condens. Matter 32, 015502). In our tests it is 0.7 eV too wide in TiO₂, whose shell is empty, and in LiCoO₂, whose cobalt has no moment, it is 6.5 eV where HSE06 gives 4.2. Our DFT code then ran each of VASP's DD-RSH-CAM supercells again, with its own PAW files, starting from VASP's spins, and sought no other spin. The hybrid's energies and forces, the potentials for its size corrections and the perfect cell's levels are all our DFT code's. VASP's runs give only the shapes and heights of the defect's orbitals, which decide whether a state counts, and the atoms' shares of the spin.", "As the Fermi level rises through the gap, the defect's charge goes from +2 to +1, then 0. (+2/+1) lies 2.21 eV above the valence-band top and 2.86 eV below the conduction-band bottom. (+1/0) isn't settled: at a charge of 0, a further electron may well be held like the one before it, but this method can't show by how much. It isn't known whether the defect can turn negative.", "Counting from the valence-band top, the study from r²SCAN's energies, in HSE06's gap of 3.9 eV, has (+2/+1) at 2.45 eV; (+1/0) not settled. That puts (+2/+1) 1.42 eV below HSE06's conduction-band bottom. That study's energy at a charge of +1 isn't plain r²SCAN's, whose self-interaction tends to spread a carrier. The trapped electron's energy is taken from its orbital, as calculated in the same structure without that carrier.", "At a charge of +2, its nearest V (at first 1.64 Å away) moves about 0.5 Å outwards, and its nearest Al (at first 1.88 Å away) moves about 0.25 Å outwards. At a charge of +1, with one unpaired electron and 83% of the atoms' spin on one V, its nearest V (at first 1.64 Å away) moves about 0.55 Å outwards, and its nearest Al (at first 1.88 Å away) moves about 0.25 Å outwards.", "At a charge of +1, DD-RSH-CAM leaves a force of 2.8 eV/Å, net of any in the perfect cell, on an atom, so that state might gain up to some tenths of an eV by relaxing. With self-interaction taken out, the study in r²SCAN traps an electron 1.42 eV from the conduction-band bottom, at a charge of +1. Methods can differ by half an eV or more on such a carrier, even on one structure.", "The remaining notes are on the crystal's structure and ground state.", "The crystal lies 11 meV per atom above another structure of this formula, one from the Materials Project in space group P-1."]}, "run_times": {"this_property": ["Our DFT code, r²SCAN DFPT permittivity and Born charges with their ground state (12 atoms, 120 k-points, further k-points of its own for the field's response): 9 s on 16 vCPUs (AMD EPYC).", "Our DFT code, RPA@r²SCAN dielectric matrix at one q-point with its ground state (12 atoms, 6 k-points, 1,143 empty bands, 150 eV screening cutoff): 22 s on 16 vCPUs (Intel Xeon).", "Our DFT code, DD-RSH-CAM single point (12 atoms, 80 k-points): 48 s on 16 vCPUs (Intel Xeon).", "Our DFT code, DD-RSH-CAM's screened stand-in single point with band energies (12 atoms, 80 k-points, bands at 8 k-points): 83 s on 16 vCPUs (Intel Xeon).", "Our DFT code, r²SCAN single point (12 atoms, 80 k-points): 7 s on 4 vCPUs (Intel Xeon).", "Our DFT code, HSE06 single point with band energies (12 atoms, 80 k-points, bands at 8 k-points): 76 s on 16 vCPUs (Intel Xeon).", "Our DFT code, r²SCAN single point with band energies (12 atoms, 196 k-points, bands at 4 k-points): 13 s on 4 vCPUs (Intel Xeon).", "Our DFT code, r²SCAN DFPT Γ-point phonons, permittivity and Born charges with their ground state (12 atoms, 120 k-points, further k-points of its own for the field's response): 20 s on 16 vCPUs (AMD EPYC).", "pydefect, finite-size charge corrections, 17 runs: 2 to 4 s each on 4 vCPUs, summing to 42 s.", "Our DFT code, DD-RSH-CAM single point of a supercell, 4 runs (1 k-point): from 3.0 min (95 atoms) to 8.6 min (95 atoms, spin-polarised) on 4 vCPUs (Intel Xeon), summing to 24 min.", "Its runs, timed or not, include those on the perfect crystal, and the semilocal search for the defect's structures."]}}